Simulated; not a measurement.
{"step": "SiHOH* → SiOH* + H*", "face": "Mo₅Si₃(110)", "about": "Part of a network of reactions for the thermal atomic layer deposition of Mo5Si3 on itself. The slab was cut from the crystal at rev-vdW-DF2's lattice (a = 9.661, c = 4.905 Å), and is 6.8 Å thick, with its lowest 39% of atoms held and Si outermost. In rev-vdW-DF2 it had the lowest surface energy of 18 endings of 3 low-index faces that aren't polar, each in its smallest cell, at chemical potentials midway between those of the film's equilibria with its two neighbouring solids. In rev-vdW-DF2's tests of this slab with Cl, CO and an adatom, a finer k-mesh than the energies' moved an energy of adsorption by up to 0.01 eV (0.7%), a wider cell (where the site was the same) by 0.010 eV (0.5%), and more held layers by 0.11 eV (5.8%), where the percentages are of those energies' mean size.", "method": "Plane-wave PAW DFT in our DFT code. rev-vdW-DF2 made the structures and vibrations, from starts that learned potentials proposed, and r²SCAN+rVV10, optB88-vdW and RPBE are single points on those structures. optB88-vdW is close kin to rev-vdW-DF2, so their agreement shows little, and RPBE has no dispersion, so it binds large fragments too weakly. A star marks what is adsorbed. Each fragment is alone in its cell on a clean face, where a film that grows is crowded and rough. Energies are electronic, with no zero-point energy unless they say so. The slab is Mo30Si24, with its lowest 21 atoms held, in a cell of 1.01 nm² by 22.5 Å, with a dipole correction. Its k-mesh is 2×2 shifted for structures and 3×3 for energies, which are extrapolated from a Gaussian smearing of 0.2 eV. Each energy had a search for lower electronic states. rev-vdW-DF2's also tested for a magnet, and the other methods have spin only where it found one. Wavenumbers are with the slab held still, so by the reduced mass the stretch of a bond to one of its atoms is too low, by up to about half where that atom is much the lighter. Reactants and products are each at their lowest found, and apart, from runs that aren't among those timed here. Atoms count as bonded within 1.22 times the sum of their covalent radii plus 0.1 Å, and hollows of different stacking aren't told apart.", "search": "The learned potential PET-MAD began 18 scans and 40 guesses with the bonds half made, and refined the lowest, which it also tried at 24 other places. Another learned potential climbed from 32 copies of the lowest tops. DFT tried 4 of the lowest paths, and a lower one may exist. Moves between sites and conformers are taken to be faster than the step. One calculator jumped between all these structures, which is the likely cause of any warning on its trajectory's energy.", "known_errors": ["Against 15 barriers of small molecules on Ru, Rh, Ir and NiAl, derived from measurements (three are those of functionals that match molecular beams, one of them RPBE), the mean absolute error was 0.41 eV (46% of the mean size) in rev-vdW-DF2, 0.50 (55%) in r²SCAN+rVV10, 0.35 (39%) in optB88-vdW and 0.16 (18%) in RPBE. On average rev-vdW-DF2 put the 7 from the gas 0.56 eV (77%) too low, the 5 splittings on the surface 0.29 eV (31%) too low and the 3 recombinations 0.28 eV (22%) too high. In rev-vdW-DF2, 29 differences between them of over 0.2 eV (0.87 on average) were 58% off, and 86% had the right sign. So rev-vdW-DF2 missed our pass mark (0.2 eV and 25%, with differences under 50% off and 85% right in sign). RPBE met it. Trends between faces are barely tested. No measured case had a halogen, a precursor or a large ligand, or was on Mo or a silicide.", "A random 162 steps were searched again on PET-MAD alone, about three times as hard and from another seed. In rev-vdW-DF2 its top was over 0.1 eV lower (about 14% of a typical barrier) in 24, and that much higher in 11. Only 10 of the lower ones were converged saddles that lead to the products, and those were at most 0.5 eV lower.", "As a test of the program alone, VASP made r²SCAN+rVV10 single points on the same structures for 1099 steps of smaller fragments without spin. Its barriers differed from our DFT code's by a mean 0.004 eV (0.6% of their mean size), and by at most 0.03."], "outcome": "The top is a saddle that was converged on DFT's forces, with a negative curvature along its mode. DFT relaxations from its two sides gave the structures before and after it. Those could stop at 0.05 eV/Å, so either may be a shelf and no true minimum.", "top_above_the_reactants_eV": {"rev-vdW-DF2": 0.51, "r²SCAN+rVV10": 0.39, "optB88-vdW": 0.58, "RPBE": 0.41, "range": "0.19 eV, 40% of their mean size (0.19 eV without RPBE)"}, "reaction_energy_eV": {"rev-vdW-DF2": -0.3, "r²SCAN+rVV10": -0.35, "optB88-vdW": -0.24, "RPBE": -0.28, "range": "0.11 eV, 38% of their mean size (0.11 eV without RPBE)", "signs": "agree"}, "rates": {"about": "By transition-state theory, at kT/h over the highest in free energy of the top and the two sides, with no tunnelling, diffusion or count of equivalent paths. Where two fragments meet, a constant is per site, and is to be multiplied by both coverages. The adsorbate's atoms vibrate harmonically on a rigid slab, with imaginary modes and those under 50 cm⁻¹ raised to that, which understates the entropy of what is loosely bound.", "°C": [200, 300, 400], "forward": {"rev-vdW-DF2_zero_point_change_to_the_top_eV": -0.07, "rev-vdW-DF2_prefactor_over_the_top_at_300_°C_per_s": "3.3e+12", "log10_rate_constant_per_s": {"rev-vdW-DF2": [7.7, 8.6, 9.2], "r²SCAN+rVV10": [9.1, 9.7, 10.2], "optB88-vdW": [7.0, 8.0, 8.7], "RPBE": [8.9, 9.5, 10.0], "range": [2.1, 1.7, 1.5], "range_without_RPBE": [2.1, 1.7, 1.5]}}, "backward": {"rev-vdW-DF2_zero_point_change_to_the_top_eV": -0.04, "rev-vdW-DF2_prefactor_over_the_top_at_300_°C_per_s": "5.3e+12", "log10_rate_constant_per_s": {"rev-vdW-DF2": [4.5, 6.0, 7.0], "r²SCAN+rVV10": [5.3, 6.6, 7.6], "optB88-vdW": [4.3, 5.8, 6.9], "RPBE": [5.8, 7.1, 7.9], "range": [1.5, 1.3, 1.0], "range_without_RPBE": [1.0, 0.8, 0.7]}}}, "in_rev-vdW-DF2": {"apart": {"SiHOH*": "Si to 2 Mo", "H*": "H to 2 Mo", "SiOH*": "Si to 2 Mo and 1 Si"}, "along_the_path": {"before": {"eV_against_the_top_on_the_structures_mesh": -0.01, "parting_Si3–H4_Å": 1.74, "bonded": "Si to 1 Mo and 2 Si; H to 1 Mo"}, "top": {"eV_against_the_top_on_the_structures_mesh": 0.0, "parting_Si3–H4_Å": 1.9, "bonded": "Si to 1 Mo and 2 Si; H to 1 Mo"}, "after": {"eV_against_the_top_on_the_structures_mesh": -0.12, "parting_Si3–H4_Å": 2.5, "bonded": "Si to 1 Mo and 2 Si; H to 2 Mo"}}, "at_the_top": {"bonds_to_the_slab_Å": {"Si3–Si(s)": [2.28, 2.28], "Si3–Mo(s)": [2.51], "H4–Mo(s)": [1.79]}, "own_bonds_Å": {"O1–H2": 0.97, "O1–Si3": 1.64, "Si3–H4": 1.9}, "bader_charge_e": -0.19, "bader_charges_e": {"O1": -1.38, "H2": 0.58, "Si3": 0.98, "H4": -0.38}, "work_function_eV": {"clean": 4.92, "with_it": 4.6}, "d_band_centre_of_the_bonded_atoms_when_clean_eV": -0.32, "largest_move_of_a_slab_atom_Å": 0.2, "wavenumbers_cm-1": "224i 90 157 159 263 291 316 497 779 912 1632 3698", "structure_Å": "O1 0.00 0.00 2.98; H2 -0.64 -0.71 3.15; Si3 0.34 0.37 1.42; H4 -0.85 -0.92 0.69; Mo(s) -0.30 -0.32 -0.91; Si(s) 0.25 2.23 0.10; Si(s) 2.21 0.40 0.10"}}, "run_times": ["a search for a fragment's poses with the learned potential PET-MAD (58 atoms): 167 s on 16 vCPUs (Intel Xeon).", "a search for a step's saddles with the learned potential PET-MAD (58 atoms): 889 s on 16 vCPUs (Intel Xeon).", "rev-vdW-DF2 search for a saddle and its ends in our DFT code, with the learned potential PET-MAD choosing the steps, 2 runs (58 atoms): 248 to 410 s each on 16 vCPUs (AMD EPYC, Intel Xeon).", "rev-vdW-DF2 relaxation of a slab in our DFT code (54 atoms): 20 s on 16 vCPUs (AMD EPYC).", "rev-vdW-DF2 single point on a slab in our DFT code, with a search for lower electronic states, 3 runs (54 to 58 atoms): 14 to 130 s each on 16 vCPUs (AMD EPYC, Intel Xeon).", "r²SCAN+rVV10 single point on a slab in our DFT code, with a search for lower electronic states, 2 runs (54 to 58 atoms): 105 to 280 s each on 16 vCPUs (Intel Xeon).", "optB88-vdW single point on a slab in our DFT code, with a search for lower electronic states, 2 runs (54 to 58 atoms): 19 to 39 s each on 16 vCPUs (AMD EPYC).", "RPBE single point on a slab in our DFT code, with a search for lower electronic states, 2 runs (54 to 58 atoms): 16 to 43 s each on 16 vCPUs (AMD EPYC, Intel Xeon).", "searches for saddles and their ends with a learned potential, and not DFT (58 atoms): 32 s on one shared H100.", "rev-vdW-DF2 force constants of an adsorbate by finite differences in our DFT code (58 atoms): 1,101 s on 16 vCPUs (Intel Xeon)."]}